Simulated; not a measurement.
{"formula": "NaFe3Al6Si6O21(BO3)3F", "space_group": "R3m", "property": "band gap", "method": {"name": "HSE06, without phonons or spin–orbit coupling", "program": "dft", "known_error": "In our tests on 44 magnetic insulators of 3d metals, HSE06 missed the measured gap, mostly an edge of absorption, by 0.7 eV on average, and was usually too wide."}, "notes": ["The least direct gap is taken within one spin.", "HSE06's band edges were sought on its k-mesh, at points where the ground state's bands lie at or near their edges, and where its own levels pointed to a narrower gap. So a place that symmetry doesn't fix is usually taken from those bands, and is only rough.", "Excitations within a partly filled d shell can absorb light far below this gap.", "Coordinates of k are in the reciprocal axes of the conventional cell.", "The remaining notes are on the crystal's structure and ground state.", "r²SCAN+U can choose the wrong magnetic order, or give one to a crystal that really has none."], "caution": "The crystal's structure or ground state is in some doubt; see the notes after the results.", "structure": {"cell": {"a": 15.879, "c": 7.199}, "sites": [["Na", "3a", 0, 0, 0.0031], ["Fe", "9b", 0.0687, 0.9313, 0.604], ["Al", "18c", 0.0338, 0.4076, 0.2804], ["Si", "18c", 0.0007, 0.1919, 0.2194], ["B", "9b", 0.2226, 0.7774, 0.4327], ["O", "9b", 0.0907, 0.9093, 0.1373], ["O", "9b", 0.1335, 0.8665, 0.6949], ["O", "9b", 0.2393, 0.7607, 0.8092], ["O", "9b", 0.2726, 0.7274, 0.403], ["O", "18c", 0.0047, 0.1939, 0.4434], ["O", "18c", 0.0465, 0.3808, 0.8091], ["O", "18c", 0.1235, 0.3967, 0.4448], ["F", "3a", 0, 0, 0.4463]], "relaxed_in": "r²SCAN+U (U = 2.5 eV on Fe)", "starting_structure": "a calculated one from the Materials Project"}, "values": {"band_gap_eV": 3.87, "gap_type": "between opposite spins", "valence_top_at": "near k = (0, 0.35, 0.47)", "conduction_bottom_at": "zone-boundary point k = (0, 1, 0.5)", "least_direct_gap_eV": 3.96, "least_direct_gap_at": "zone-boundary point k = (0.5, 0, 0.5)", "sizes_of_the_largest_moments_within_atomic_spheres_μB": {"Fe": 3.94, "O": 0.22}}, "ground_state": {"method": "r²SCAN+U", "program": "dft", "energy_above_hull_meV_per_atom": 14, "band_gap_eV": 2.72, "magnetic_order": "ferrimagnetic", "kind_of_order_is_decided_in_this_method": false}, "notes_on_the_results": {"notes": ["The valence top is in the majority spin, and the conduction bottom in the other.", "At their nearest, the two edges' k-points lie 0.30 Å⁻¹ apart.", "The remaining notes are on the crystal's structure and ground state.", "The magnetic order is undecided, since the lowest states are too close to rank with confidence.", "A non-collinear magnetic order, of which none was calculated, is likely to be lower."]}, "run_times": {"this_property": ["HSE06 single point with band energies (50 atoms, 16 k-points, bands at 3 k-points, spin-polarised): 3.3 min on 16 vCPUs (AMD EPYC)."]}}